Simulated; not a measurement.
{"material": "amorphous SiO₂/largely crystalline HfO₂ with an oxide layer of 75% U and 25% Yb", "family": "dipole layers between amorphous silica and largely crystalline hafnia", "design": {"dopant": "U", "codopant": "Yb", "share": 25}, "added_cations_1e14_per_cm2": {"U": 5.44, "Yb": 1.81}, "method": "Learned potentials made this structure. NEP89 quenched the two films, and PET-MAD relaxed them, and then, with every mass set to 25 u, melted the middle of the stack at 5000 K, held it at 3200 K for 4.5 ps, cooled it to 1400 K in 9 ps and then to 100 K, and relaxed it. r²SCAN in VASP at 420 eV (PAW, Γ point, dipole correction) then relaxed it for up to 12 steps, towards 0.12 eV/Å. Atoms tagged 0 stayed where the potentials put them, and those tagged 2 moved as one body. A threshold shift is the vacuum step of a blank, which is the same stack with a layer of HfO₂, less this stack's. The learned potential is poor for open 4f shells, so it melted Lu in place of Yb, and only the DFT relaxation tells the two apart. There Yb is trivalent, with its 4f electrons held in the core, so their levels are left out of the gap. Our DFT code has no PAW file of Eu, Gd or Yb with 4f in the core, so VASP calculated these cells. The undoped ones are our DFT code's.", "check_against_measurements": "This method missed its check: for six elements, differences between mean shifts were 0.32 V off, where 0.25 was allowed and predicting no change gives 0.44. That supports a large change's direction, and not its size. The other quantities are unchecked. No measured shift was compared for U. No measured shift was compared for Yb.", "limits": "There is no silicon channel, gate metal or fixed charge, and the layer was put at the interface by hand. The potentials have no explicit long-range electrostatics. PET-MAD's energies favour large dipoles more than r²SCAN's do, so it probably exaggerates differences between layers. The slab's free faces can set its gap. The melt's height is fixed by an assumed volume for each oxide, which the added thickness mostly repeats.", "note": "This is one small glass. Its step scatters from glass to glass by 0.6 to 1.2 V, depending on the layer, so only the mean of many is a prediction. A state's shares are of its weight inside VASP's PAW spheres, and another division would give other shares.", "zero_of_the_shifts": "The blank only adds HfO₂ to HfO₂, which should shift nothing, yet its vacuum step lies 0.26 ± 0.05 V from that of the stack with no layer, for an unknown cause. So the zero of these shifts is unsure by about that much, and those from the blank were mostly more negative than the measured ones. This layer's mean shift is negative from the blank and positive from the stack with no layer, so the calculation doesn't show which way it moves a threshold.", "threshold_shift_of_all_cells_V": {"mean": -0.079, "standard_error": 0.065, "cells": 127, "mean_from_the_stack_with_no_layer": 0.186}, "r2SCAN": {"vacuum_step_hafnia_less_silica_eV": -1.63, "slab_gap_eV": 1.068, "highest_filled_state_shares": {"O": 0.95, "Si": 0.01, "Hf": 0.0, "U": 0.02, "Yb": 0.03}, "lowest_empty_state_shares": {"O": 0.05, "Si": 0.0, "Hf": 0.01, "U": 0.95, "Yb": 0.0}, "threshold_shift_V": -0.755, "largest_force_left_eV_per_angstrom": 0.14, "dopants": {"U": {"effective_coordination_number": 3.91, "oxygen_bond_angstrom": 1.975, "share_of_its_oxygens_on_Si": 0.24, "share_of_its_oxygens_on_Hf": 0.44}, "Yb": {"effective_coordination_number": 5.03, "oxygen_bond_angstrom": 2.196, "share_of_its_oxygens_on_Si": 0.42, "share_of_its_oxygens_on_Hf": 0.25}}, "Si_O_Si_bridges": 38, "oxygens_on_one_Si": 20, "O_O_bonds": 0}, "structure_from_the_learned_potentials": {"cell_angstrom": [10.5, 10.5, 30.0], "elements": "O Si Si Si O O O Si O O O Si Si O Si O Si Si Si O Si O O Si O O O Si Si O O O O O Si O O Si O O Si O O O O Si O O Si O O O O Si O Si O O O Si Si O O Si O O O O O O O O Hf O O Hf O O O O Hf O O Hf Hf O Hf O O O Hf O Hf O O O O O Hf O Hf O O O Hf O O Hf O O Hf Hf O O Hf O O O O Hf Hf O O O O Hf O Hf O O Hf O O O Hf O O O Hf O Hf O O Hf U O O U O O O O O O O O O O O U U U O O O Yb O O O Yb U O O", "tags": "11100011111001000110111001011001110001011000001100101011000001110010000121212211121221122211111221212111221211112122221122111122221211222222112111111111111111111111111111111", "positions_angstrom": [[1.072, 1.506, 13.748], [5.13, 4.127, 13.847], [6.414, 7.377, 9.02], [1.159, 3.825, 5.836], [6.919, 7.622, 5.852], [6.469, 1.469, 6.074], [10.101, 4.32, 9.852], [9.925, 5.048, 11.301], [2.969, 5.539, 11.342], [7.493, 10.242, 10.873], [4.984, 4.019, 12.22], [8.874, 3.632, 6.162], [10.361, 4.846, 8.337], [7.166, 6.813, 14.676], [3.841, 4.795, 5.64], [1.033, 4.197, 7.423], [7.846, 0.888, 6.751], [8.143, 0.891, 9.873], [4.306, 9.558, 9.953], [4.77, 3.497, 5.241], [8.141, 6.665, 11.373], [2.669, 2.951, 11.771], [7.518, 9.531, 14.356], [8.081, 8.376, 6.736], [1.217, 0.791, 8.073], [8.389, 5.17, 12.163], [1.856, 8.238, 7.254], [7.298, 5.152, 17.635], [0.454, 0.023, 9.307], [8.982, 2.022, 6.455], [10.392, 9.069, 8.706], [6.025, 1.031, 12.908], [5.425, 8.399, 9.747], [5.45, 6.564, 11.736], [2.26, 1.358, 6.97], [3.602, 4.779, 7.239], [3.718, 9.927, 8.464], [10.413, 8.088, 15.117], [2.317, 4.683, 5.048], [9.733, 0.994, 9.833], [6.316, 0.834, 11.348], [7.567, 8.204, 8.295], [1.594, 2.268, 5.822], [10.159, 4.002, 5.21], [4.715, 6.122, 5.319], [6.066, 3.047, 6.124], [6.165, 6.159, 17.055], [7.665, 7.846, 12.335], [0.318, 7.854, 7.73], [0.245, 6.421, 8.503], [1.276, 10.314, 10.641], [8.157, 9.908, 6.195], [0.351, 4.311, 12.323], [4.162, 3.597, 8.182], [9.358, 8.689, 16.209], [3.692, 4.091, 11.236], [7.372, 3.883, 5.6], [3.384, 2.216, 7.783], [7.768, 0.681, 8.336], [3.17, 9.232, 7.087], [5.41, 7.195, 6.328], [4.155, 3.867, 9.731], [7.252, 6.446, 10.048], [6.98, 8.162, 13.765], [5.585, 6.609, 7.844], [2.811, 0.039, 6.194], [7.176, 2.048, 10.58], [9.612, 7.793, 6.609], [8.996, 4.578, 7.484], [4.389, 8.449, 6.396], [5.712, 3.369, 7.696], [9.214, 3.622, 20.486], [4.216, 10.473, 24.523], [1.548, 3.205, 19.252], [5.688, 10.474, 23.138], [5.63, 8.838, 18.596], [2.923, 8.73, 24.896], [8.208, 6.972, 22.944], [6.675, 4.036, 14.282], [1.746, 1.613, 21.217], [0.695, 1.304, 19.187], [8.211, 3.473, 22.945], [9.842, 6.637, 20.472], [4.216, 3.474, 24.526], [6.8, 5.226, 23.43], [1.313, 3.419, 16.05], [7.814, 6.781, 20.678], [5.683, 6.974, 23.136], [0.117, 1.723, 24.946], [0.116, 8.725, 24.949], [7.804, 0.083, 20.373], [4.318, 2.001, 20.808], [5.063, 7.093, 15.745], [3.458, 0.226, 13.304], [3.052, 6.675, 19.617], [2.962, 10.474, 22.938], [5.364, 8.722, 24.952], [0.637, 5.574, 18.075], [9.468, 3.473, 24.527], [0.744, 0.589, 17.217], [1.549, 5.228, 23.424], [8.288, 4.62, 16.505], [6.802, 1.743, 19.1], [4.296, 4.358, 19.965], [1.553, 1.725, 23.423], [0.432, 6.977, 23.134], [9.669, 0.438, 20.074], [6.803, 1.724, 23.432], [7.386, 8.716, 21.114], [0.111, 9.018, 13.839], [2.155, 9.389, 17.337], [7.794, 9.84, 16.327], [5.688, 3.474, 23.139], [6.201, 4.194, 18.38], [1.552, 8.726, 23.422], [0.437, 10.475, 23.133], [0.114, 5.225, 24.949], [5.361, 5.225, 24.952], [6.831, 5.107, 21.247], [2.722, 3.465, 20.847], [9.466, 6.974, 24.526], [8.214, 10.468, 22.946], [7.465, 9.752, 18.479], [7.008, 1.644, 21.422], [4.98, 9.912, 20.089], [1.356, 7.357, 20.286], [2.96, 3.476, 22.942], [9.471, 10.471, 24.525], [8.174, 5.226, 24.9], [8.177, 1.726, 24.901], [3.297, 0.102, 20.865], [2.92, 5.23, 24.895], [1.09, 8.372, 18.672], [5.294, 8.327, 13.904], [6.801, 8.724, 23.429], [2.956, 6.983, 22.94], [0.435, 3.476, 23.134], [2.924, 1.727, 24.895], [4.213, 6.976, 24.524], [5.364, 1.724, 24.952], [4.461, 5.875, 18.63], [5.945, 7.088, 19.462], [8.174, 8.723, 24.902], [8.375, 5.046, 14.511], [1.726, 3.279, 13.613], [3.594, 5.887, 16.76], [1.921, 8.953, 21.289], [3.912, 7.127, 12.408], [1.387, 7.989, 15.955], [4.952, 0.424, 10.548], [2.434, 0.188, 19.05], [9.756, 6.674, 11.023], [4.112, 2.96, 14.422], [9.695, 3.5, 14.547], [1.485, 5.1, 21.157], [3.94, 8.292, 17.582], [8.216, 5.754, 18.827], [6.07, 0.885, 15.891], [6.129, 8.711, 16.522], [10.269, 2.21, 16.075], [4.758, 0.602, 14.602], [10.228, 4.597, 19.383], [3.375, 8.872, 11.108], [3.384, 10.447, 15.964], [4.652, 5.692, 14.25], [1.549, 5.79, 16.067], [8.693, 1.171, 16.029], [2.462, 7.793, 13.324], [2.149, 5.038, 14.081], [1.62, 9.795, 12.573], [6.155, 3.11, 20.25], [10.078, 6.458, 14.905], [9.934, 2.687, 18.114]]}, "structure_after_r2SCAN": {"cell_angstrom": [10.5, 10.5, 30.0], "elements": "O Si Si Si O O O Si O O O Si Si O Si O Si Si Si O Si O O Si O O O Si Si O O O O O Si O O Si O O Si O O O O Si O O Si O O O O Si O Si O O O Si Si O O Si O O O O O O O O Hf O O Hf O O O O Hf O O Hf Hf O Hf O O O Hf O Hf O O O O O Hf O Hf O O O Hf O O Hf O O Hf Hf O O Hf O O O O Hf Hf O O O O Hf O Hf O O Hf O O O Hf O O O Hf O Hf O O Hf U O O U O O O O O O O O O O O U U U O O O Yb O O O Yb U O O", "tags": "11100011111001000110111001011001110001011000001100101011000001110010000121212211121221122211111221212111221211112122221122111122221211222222112111111111111111111111111111111", "positions_angstrom": [[1.09, 1.437, 13.868], [5.192, 4.052, 13.833], [6.428, 7.362, 9.017], [1.159, 3.825, 5.836], [6.919, 7.622, 5.852], [6.469, 1.469, 6.074], [10.13, 4.295, 9.854], [9.969, 5.004, 11.306], [2.934, 5.4, 11.464], [7.513, 10.2, 10.871], [5.046, 3.94, 12.208], [8.874, 3.632, 6.162], [10.361, 4.846, 8.337], [7.231, 6.695, 14.663], [3.841, 4.795, 5.64], [1.033, 4.197, 7.423], [7.846, 0.888, 6.751], [8.147, 0.864, 9.87], [4.306, 9.522, 9.948], [4.77, 3.497, 5.241], [8.167, 6.601, 11.357], [2.744, 2.817, 11.827], [7.545, 9.432, 14.367], [8.081, 8.376, 6.736], [1.217, 0.791, 8.073], [8.441, 5.103, 12.163], [1.856, 8.238, 7.254], [7.37, 5.002, 17.622], [0.458, 0.017, 9.301], [8.982, 2.022, 6.455], [10.392, 9.069, 8.706], [6.062, 0.952, 12.932], [5.45, 8.392, 9.748], [5.394, 6.489, 11.625], [2.26, 1.358, 6.97], [3.602, 4.779, 7.239], [3.718, 9.927, 8.464], [10.448, 7.996, 15.137], [2.317, 4.683, 5.048], [9.736, 0.983, 9.834], [6.331, 0.778, 11.353], [7.567, 8.204, 8.295], [1.594, 2.268, 5.822], [10.159, 4.002, 5.21], [4.715, 6.122, 5.319], [6.066, 3.047, 6.124], [6.206, 5.967, 17.027], [7.641, 7.755, 12.324], [0.318, 7.854, 7.73], [0.245, 6.421, 8.503], [1.278, 10.287, 10.642], [8.157, 9.908, 6.195], [0.424, 4.266, 12.322], [4.162, 3.597, 8.182], [9.402, 8.634, 16.221], [3.731, 3.999, 11.258], [7.372, 3.883, 5.6], [3.384, 2.216, 7.783], [7.768, 0.681, 8.336], [3.17, 9.232, 7.087], [5.41, 7.195, 6.328], [4.132, 3.865, 9.734], [7.29, 6.414, 10.026], [7.01, 8.057, 13.777], [5.585, 6.609, 7.844], [2.811, 0.039, 6.194], [7.171, 2.006, 10.597], [9.612, 7.793, 6.609], [8.996, 4.578, 7.484], [4.389, 8.449, 6.396], [5.712, 3.369, 7.696], [9.3, 3.384, 20.457], [4.32, 10.252, 24.483], [1.612, 2.993, 19.243], [5.792, 10.253, 23.098], [5.713, 8.664, 18.59], [3.027, 8.509, 24.856], [8.312, 6.751, 22.904], [6.741, 3.958, 14.27], [1.833, 1.394, 21.187], [0.76, 1.124, 19.159], [8.315, 3.252, 22.905], [9.944, 6.401, 20.458], [4.32, 3.252, 24.486], [6.904, 5.005, 23.39], [1.42, 3.244, 16.011], [7.912, 6.575, 20.66], [5.787, 6.753, 23.096], [0.221, 1.502, 24.906], [0.22, 8.504, 24.909], [7.898, -0.13, 20.377], [4.399, 1.794, 20.798], [5.113, 6.972, 15.758], [3.475, 0.155, 13.308], [3.222, 6.512, 19.647], [3.066, 10.253, 22.898], [5.468, 8.501, 24.911], [0.802, 5.44, 18.158], [9.572, 3.252, 24.486], [0.807, 0.434, 17.183], [1.653, 5.007, 23.384], [8.35, 4.489, 16.475], [6.769, 1.576, 19.064], [4.341, 4.137, 19.924], [1.657, 1.504, 23.383], [0.536, 6.756, 23.093], [9.733, 0.258, 20.022], [6.907, 1.502, 23.391], [7.499, 8.508, 21.076], [0.143, 8.919, 13.851], [2.256, 9.229, 17.337], [7.81, 9.748, 16.319], [5.792, 3.253, 23.099], [6.315, 4.038, 18.417], [1.656, 8.505, 23.382], [0.541, 10.254, 23.093], [0.218, 5.004, 24.909], [5.465, 5.004, 24.912], [6.924, 4.904, 21.211], [2.775, 3.25, 20.829], [9.57, 6.753, 24.486], [8.318, 10.246, 22.906], [7.503, 9.632, 18.478], [7.152, 1.461, 21.376], [5.015, 9.7, 20.083], [1.483, 7.118, 20.254], [3.064, 3.255, 22.902], [9.574, 10.25, 24.485], [8.278, 5.005, 24.86], [8.281, 1.505, 24.861], [3.324, -0.15, 20.844], [3.024, 5.009, 24.855], [1.238, 8.163, 18.665], [5.33, 8.214, 13.931], [6.905, 8.503, 23.389], [3.06, 6.762, 22.9], [0.539, 3.255, 23.094], [3.028, 1.506, 24.855], [4.317, 6.755, 24.484], [5.468, 1.502, 24.912], [4.573, 5.682, 18.616], [6.054, 6.906, 19.424], [8.278, 8.502, 24.862], [8.434, 4.96, 14.516], [1.77, 3.243, 13.611], [3.644, 5.753, 16.782], [2.015, 8.728, 21.25], [3.899, 7.057, 12.41], [1.422, 7.88, 15.974], [4.947, 0.368, 10.595], [2.48, 0.008, 19.024], [9.794, 6.633, 11.048], [4.155, 2.896, 14.41], [9.817, 3.412, 14.564], [1.567, 4.877, 21.115], [4.028, 8.146, 17.547], [8.319, 5.603, 18.796], [6.101, 0.74, 15.922], [6.227, 8.526, 16.535], [10.372, 2.021, 16.022], [4.796, 0.502, 14.591], [10.302, 4.412, 19.372], [3.374, 8.798, 11.101], [3.446, 10.315, 15.967], [4.708, 5.606, 14.24], [1.591, 5.706, 16.139], [8.736, 1.075, 15.979], [2.497, 7.779, 13.376], [2.164, 5.001, 14.168], [1.629, 9.746, 12.568], [6.154, 2.903, 20.258], [10.106, 6.364, 14.955], [10.029, 2.539, 18.052]]}, "run_times": ["melt and quench of 2 cells with the learned potential PET-MAD, 64 runs (173 atoms): 2,969 to 5,810 s each on 4 vCPUs (AMD EPYC, Intel Xeon).", "r²SCAN relaxation in VASP, 127 runs (173 atoms): 1,730 to 6,597 s each on 16 vCPUs (AMD EPYC, Intel Xeon).", "HSE06 single point in VASP, 4 runs (173 atoms): 1,782 to 3,195 s each on 16 vCPUs (AMD EPYC, Intel Xeon).", "r²SCAN relaxation in VASP, with no result as it passed its time limit: 24,004 s on 16 vCPUs (Intel Xeon)."]}